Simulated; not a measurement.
{"formula": "SrErInBr6", "space_group": "P-31c", "property": "refractive index and optical absorption", "method": {"name": "r²SCAN+rVV10 by independent particles, moved to HSE06's gap, without excitons, local fields, phonons or spin–orbit coupling", "program": "our DFT code", "known_error": "We have no test with 4f electrons held in the core, and in our tests on 54 other crystals with direct gaps over 1.2 eV, it missed the refractive index measured below the gap by 3% on average."}, "notes": ["The 4f electrons of Er are held in the core, so every transition from or to them is missing, and the real crystal can absorb light below these onsets.", "Spin–orbit coupling, which is left out, may lower the onsets.", "The onsets share the error of HSE06's gap. In our tests on six semiconductors with 4f electrons in the core, HSE06's gap was narrower than the measured one, mostly an edge of absorption, by 0.35 eV on average and by up to 0.6.", "The remaining notes are on the crystal's structure and ground state.", "Er is calculated as trivalent, with its 4f electrons held in the core, so their moment and levels are left out. Its PAW file is pslibrary's, regenerated with an added f projector that was set by agreement with VASP.", "The gap in r²SCAN+rVV10 is usually too narrow, but the 4f levels that are left out, above all Pr's and Tb's, can really lie inside a wide gap, and make the real one narrower still."], "values": {"refractive_index_at_long_wavelengths": 1.89, "electronic_permittivity": 3.57, "refractive_index_at_589_nm": 1.95, "refractive_index_at_589_nm_by_polarisation": {"across c": 1.96, "along c": 1.94}, "birefringence_at_long_wavelengths": 0.02, "birefringence_at_589_nm": 0.02, "abbe_number": 19, "onset_of_direct_absorption_at_1_per_μm_eV": 4.13, "onset_above_band_gap_eV": 0.24, "onset_of_direct_absorption_at_10_per_μm_eV": 4.34, "direct_absorption_at_589_nm_per_μm": 0, "efficiency_of_an_ideal_solar_cell_0.5_μm_thick_by_direct_absorption_percent": 0.0}, "structure": {"cell": {"a": 7.564, "c": 13.256}, "sites": [["Sr", "2c", "1/3", "2/3", 0.25], ["Er", "2d", "2/3", "1/3", 0.25], ["In", "2b", 0, 0, 0], ["Br", "12i", 0.0268, 0.379, 0.6283]], "relaxed_in": "r²SCAN+rVV10", "starting_structure": "a calculated one from the Alexandria database"}, "ground_state": {"method": "r²SCAN+rVV10", "program": "our DFT code", "energy_above_hull_meV_per_atom": 39, "magnetic_order_without_4f_moments": "none"}, "notes_on_the_results": {"notes": ["Every transition is moved up by 0.54 eV, which makes the least direct gap 4.06 eV, as in HSE06. The band gap in HSE06 is 3.89 eV, and without phonons nothing is absorbed between the two.", "The transition across r²SCAN+rVV10's least direct gap, at Γ, is weak: its Kane energy 2|p|²/m is 0.56 eV, as a mean over polarisations (0.00 across c and 1.7 along c). The first transition at that point whose mean Kane energy is 1 eV or more lies 0.06 eV higher.", "The polarisations' onsets lie close together: their spread, from where one reaches 1 per μm to where all do, is 0.02 eV.", "Up to 11 eV, the mean ε₂, smoothed by 0.1 eV, has peaks of 3.8 at 4.5 eV, 4.8 at 6.5 eV, 3.7 at 8.1 eV and 3.9 at 9.2 eV."]}, "run_times": {"this_property": ["Our DFT code, HSE06 single point with band energies (18 atoms, 12 k-points, bands at 3 k-points): 3.3 min on 16 vCPUs (Intel Xeon).", "Our DFT code, r²SCAN+rVV10 single point with independent-particle optics (18 atoms, 48 k-points, 207 bands, k·p interpolation between the k-points): 4.4 min on 4 vCPUs (Intel Xeon).", "Our DFT code, r²SCAN+rVV10 single point with independent-particle optics (18 atoms, 48 k-points, 1 k-point for the optics, 72 empty bands): 2.0 min on 4 vCPUs (Intel Xeon).", "Together these used 79 vCPU-minutes."]}}